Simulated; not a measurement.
{"material": "amorphous Sn₇₆Ga₁₆Hf₈ oxide", "family": "amorphous oxide semiconductors", "design": {"base": "Sn", "second": "Hf", "second_percent": 8, "third": "Ga", "third_percent": 16, "fourth": null, "fourth_percent": 0}, "nominal_atomic_percent": {"Ga": 5.48, "Hf": 2.74, "O": 65.75, "Sn": 26.03}, "method": "One cell of this glass, which learned potentials quenched from the melt and DFT then relaxed. One cell's values scatter about the glass's. Springs kept the hot anions from pairing. So fast a quench leaves more disorder than a real glass has, and the composition may really crystallise or unmix. VASP then calculated the cells in r²SCAN+rVV10 at one k-point, without spin. A cell counts as relaxed if no force is over 0.15 eV/Å. A learned potential proposes how the ions follow a strain or a field, and directions in which it slides are pinned. That can leave one cell's modulus a fifth too high. The moduli are Voigt's averages, an upper bound. Neighbours are counted within 1.32 times the cation's usual distance to its three nearest anions, and their means are over the cations. The mean bond length averages each kind of bond's median. The formation energy is from the elements' crystals and molecules, whose runs had their own cutoff and k-meshes, with no correction. The electrons' responses are plain r²SCAN's. The spectrum is of independent electrons on a finer mesh, with the empty bands raised by HSE06's shift. Tauc's line is fitted where α is 30,000 to 200,000 per cm, and no gap is given where it ends well below the cells' lowest transitions. The index is at 633 nm, from ε∞ in a finite field, with that spectrum's dispersion.", "check_against_measurements": {"summary": "Against measurements on dense films and bulk glasses of oxides and oxynitrides, this method's mean error, and its root-mean-square error in a change, were: density 1% low and 5% (45 cases); Young's modulus 18% low and 21% (29 cases); index 1% high and 3% (34 cases); dielectric constant κ 3% low and 37% (76 cases); Tauc gap 13% low and 23% (31 cases, and 1 with no value). Over amorphous materials of all sorts, they were 1% high and 2% for 50 bond lengths, and 1% high and 13% for 53 coordination numbers. No formation energy or thermal conductivity was compared.", "properties": {"density": {"bar": "met", "least_change_taken_as_resolved": "12%"}, "Young's modulus": {"bar": "missed, with an error in a change of 21% (23% among films), against a bar of 11% and 64% for predicting no change", "least_change_taken_as_resolved": "26%"}, "refractive index": {"bar": "missed, with an error in a change of 4.1% among films, against a bar of 3.5% and 19% for predicting no change", "least_change_taken_as_resolved": "7%"}, "dielectric constant κ": {"bar": "missed, with an error in a change of 37% (45% among films), against a bar of 15% and 90% for predicting no change", "least_change_taken_as_resolved": "57%"}, "mean bond length": {"bar": "missed, with an error in a change of 2.7% among films, against a bar of 2% and 22% for predicting no change", "least_change_taken_as_resolved": "4%"}, "mean coordination number": {"bar": "missed, with an error in a change of 13% (15% among films), against a bar of 10% and 69% for predicting no change", "least_change_taken_as_resolved": "17%"}}}, "atoms_in_the_cell": {"Ga": 6, "Hf": 3, "O": 67, "Sn": 26}, "density_g_per_cm3": 6.451, "youngs_modulus_gpa": 121.038, "mean_coordination": 5.686, "mean_bond_length_angstrom": 2.046, "formation_energy_ev_per_atom": -1.957, "bulk_modulus_gpa": 113.923, "shear_modulus_gpa": 45.746, "failures": [], "structure_from_the_learned_potential": {"cubic_cell_side_angstrom": 10.975, "positions_angstrom": {"Ga": [[8.773, 4.317, 2.885], [7.431, 9.552, 5.613], [0.801, 0.307, 7.152], [6.129, 8.188, 8.443], [4.564, 3.351, 3.745], [0.327, 7.966, 6.917]], "Hf": [[1.086, 3.583, 1.312], [9.022, 7.112, 4.357], [5.992, 6.235, 5.045]], "O": [[7.984, 0.427, 8.393], [5.751, 4.191, 4.987], [9.538, 6.156, 0.238], [9.2, 9.203, 5.413], [7.153, 7.834, 4.908], [1.689, 0.173, 8.967], [0.968, 1.763, 0.314], [0.064, 9.613, 7.807], [4.98, 6.563, 3.325], [7.608, 5.771, 3.492], [1.981, 4.324, 2.978], [9.638, 4.187, 7.387], [5.566, 1.801, 3.924], [2.496, 8.101, 2.874], [6.079, 0.449, 1.934], [2.391, 5.944, 9.321], [6.368, 9.543, 7.124], [0.064, 4.362, 9.935], [10.148, 10.923, 10.714], [6.954, 3.163, 7.498], [7.617, 9.757, 0.143], [4.266, 9.494, 4.973], [2.258, 2.934, 8.492], [0.644, 3.004, 5.537], [3.255, 2.922, 4.975], [7.927, 7.771, 8.863], [7.555, 4.366, 1.307], [1.917, 8.789, 10.9], [1.62, 5.684, 0.892], [4.349, 6.886, 5.937], [9.442, 0.12, 3.087], [6.844, 10.649, 4.272], [0.726, 10.228, 2.263], [3.508, 0.175, 0.35], [2.85, 3.313, 0.171], [10.753, 1.761, 7.832], [2.98, 0.388, 3.24], [8.785, 2.534, 9.747], [10.117, 5.266, 3.975], [1.507, 5.129, 6.782], [4.234, 6.4, 0.854], [6.836, 7.299, 0.834], [6.246, 0.922, 10.26], [4.22, 1.41, 8.749], [0.667, 2.12, 2.824], [10.401, 8.307, 10.589], [2.418, 0.92, 6.391], [4.587, 9.389, 1.908], [10.066, 3.841, 1.515], [7.132, 5.878, 6.84], [5.366, 1.303, 6.526], [7.929, 5.169, 9.311], [2.325, 6.214, 4.492], [0.836, 8.52, 5.113], [0.35, 0.223, 5.22], [8.679, 1.548, 1.202], [4.593, 4.305, 2.229], [9.906, 6.844, 6.197], [4.315, 4.342, 7.425], [7.993, 2.855, 3.734], [2.236, 7.846, 7.052], [9.813, 8.167, 2.98], [5.067, 6.662, 8.542], [5.412, 4.33, 10.139], [8.334, 1.461, 5.933], [10.793, 6.791, 8.481], [5.299, 9.556, 9.418]], "Sn": [[3.056, 6.142, 2.535], [2.666, 1.54, 10.074], [7.683, 1.047, 2.931], [1.719, 1.53, 4.497], [5.502, 10.309, 0.345], [8.438, 7.887, 10.873], [0.538, 3.712, 7.919], [8.798, 2.231, 7.701], [8.937, 6.136, 7.819], [8.25, 0.636, 10.41], [3.651, 2.385, 7.028], [3.226, 6.139, 7.463], [8.969, 4.236, 10.795], [10.628, 0.825, 1.566], [6.099, 5.731, 1.755], [10.581, 9.73, 4.04], [0.546, 9.759, 9.799], [5.886, 0.288, 8.274], [6.737, 2.509, 5.509], [3.642, 5.02, 10.552], [4.897, 10.757, 3.579], [0.463, 6.457, 10.382], [2.838, 8.158, 5.012], [0.953, 4.77, 4.752], [2.574, 9.718, 1.618], [6.133, 4.81, 8.358]]}}, "structure_relaxed_by_dft": {"cubic_cell_side_angstrom": 10.958, "positions_angstrom": {"Ga": [[8.761, 4.307, 2.885], [7.436, 9.546, 5.61], [0.8, 0.302, 7.137], [6.122, 8.164, 8.443], [4.539, 3.361, 3.725], [0.311, 7.958, 6.897]], "Hf": [[1.09, 3.59, 1.305], [9.01, 7.112, 4.34], [5.98, 6.226, 5.048]], "O": [[7.976, 0.411, 8.372], [5.735, 4.186, 4.978], [9.524, 6.139, 0.238], [9.207, 9.168, 5.387], [7.144, 7.823, 4.906], [1.69, 0.172, 8.953], [0.962, 1.775, 0.296], [0.046, 9.597, 7.795], [4.954, 6.546, 3.327], [7.59, 5.763, 3.499], [2.004, 4.32, 2.977], [9.62, 4.18, 7.377], [5.532, 1.798, 3.928], [2.49, 8.103, 2.872], [6.057, 0.478, 1.92], [2.389, 5.933, 9.325], [6.356, 9.518, 7.119], [0.077, 4.349, 9.939], [10.138, 10.908, 10.687], [6.951, 3.156, 7.467], [7.612, 9.746, 0.166], [4.247, 9.502, 4.979], [2.255, 2.928, 8.478], [0.622, 3.001, 5.519], [3.234, 2.942, 4.975], [7.924, 7.757, 8.872], [7.542, 4.356, 1.309], [1.934, 8.77, 10.873], [1.589, 5.688, 0.925], [4.337, 6.891, 5.944], [9.432, 0.133, 3.073], [6.838, 10.623, 4.248], [0.726, 10.217, 2.233], [3.506, 0.174, 0.347], [2.851, 3.31, 0.173], [10.739, 1.759, 7.819], [2.975, 0.395, 3.234], [8.77, 2.528, 9.721], [10.105, 5.271, 3.966], [1.51, 5.12, 6.78], [4.22, 6.404, 0.85], [6.818, 7.282, 0.833], [6.24, 0.916, 10.233], [4.215, 1.399, 8.732], [0.686, 2.123, 2.804], [10.395, 8.294, 10.586], [2.422, 0.916, 6.376], [4.592, 9.368, 1.915], [10.053, 3.82, 1.518], [7.109, 5.875, 6.835], [5.362, 1.29, 6.51], [7.917, 5.149, 9.297], [2.314, 6.218, 4.491], [0.835, 8.512, 5.094], [0.351, 0.215, 5.203], [8.656, 1.558, 1.189], [4.614, 4.28, 2.186], [9.884, 6.821, 6.186], [4.306, 4.333, 7.421], [7.984, 2.841, 3.738], [2.221, 7.844, 7.058], [9.775, 8.166, 2.935], [5.053, 6.638, 8.554], [5.421, 4.294, 10.128], [8.306, 1.417, 5.919], [10.777, 6.765, 8.475], [5.279, 9.526, 9.418]], "Sn": [[3.037, 6.154, 2.529], [2.666, 1.541, 10.057], [7.671, 1.043, 2.915], [1.71, 1.535, 4.49], [5.501, 10.292, 0.349], [8.437, 7.878, 10.887], [0.535, 3.713, 7.922], [8.788, 2.216, 7.675], [8.921, 6.124, 7.814], [8.243, 0.635, 10.384], [3.649, 2.383, 7.012], [3.219, 6.142, 7.469], [8.95, 4.218, 10.786], [10.612, 0.84, 1.549], [6.089, 5.719, 1.768], [10.574, 9.716, 4.002], [0.552, 9.738, 9.78], [5.873, 0.275, 8.257], [6.721, 2.495, 5.489], [3.663, 5.006, 10.537], [4.888, 10.75, 3.576], [0.467, 6.446, 10.373], [2.833, 8.154, 5.02], [0.956, 4.769, 4.752], [2.579, 9.708, 1.61], [6.125, 4.79, 8.346]]}}, "run_times": ["melt and quench on the learned potential PET-MAD-S 1.6 (with VASP's single points, to correct its pressure), 6 runs (97 to 102 atoms): 2,972 to 3,578 s each on 16 vCPUs (AMD EPYC, Intel Xeon).", "r²SCAN+rVV10 relaxation in VASP, 6 runs (97 to 102 atoms): 526 to 1,265 s each on 16 vCPUs (AMD EPYC, Intel Xeon).", "r²SCAN response to a field in VASP, 4 runs (97 to 102 atoms): 1,249 to 2,113 s each on 16 vCPUs (AMD EPYC, Intel Xeon).", "r²SCAN+rVV10 force constants in VASP, 4 runs (97 to 102 atoms): 1,018 to 1,999 s each on 16 vCPUs (AMD EPYC, Intel Xeon).", "r²SCAN+rVV10 elastic constants in VASP, 6 runs (97 to 102 atoms): 2,055 to 2,790 s each on 16 vCPUs (AMD EPYC, Intel Xeon).", "HSE06 levels in VASP, 4 runs (97 to 102 atoms): 213 to 366 s each on 16 vCPUs (Intel Xeon).", "r²SCAN optical spectrum in VASP, 4 runs (97 to 102 atoms): 1,090 to 1,243 s each on 16 vCPUs (AMD EPYC, Intel Xeon)."]}